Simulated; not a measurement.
{"formula": "Rb2PbBr3Cl", "space_group": "Immm", "property": "relaxed structure and formation energy", "method": {"name": "r²SCAN+rVV10", "program": "dft"}, "notes": ["A learned potential took the relaxation's first steps, and DFT finished it. No distortion of lower symmetry was looked for, except any that an order of spins or orbitals brings, so the crystal may be unstable against one.", "The values with spin–orbit coupling rest on a further run, with no atom moved. All the others leave it out. In our tests on four compounds of Pb, formation energies lay 0.12 eV per atom below measured enthalpies on average without the coupling, and 0.03 below with it.", "The hull is built from a list of measured and predicted phases of these elements, in the same method. Most of those were relaxed by a learned potential and then loosely by DFT, which in a few left the potential's cell as it was.", "Without spin–orbit coupling, which lowers free atoms of Tl, Pb, Bi and Po, the cohesive energy is too high.", "A label such as Br1 counts that element's sites, in the structure's order.", "The formation energy is relative to bcc Rb, fcc Pb, solid Br₂ and Cl₂ molecules.", "Our list of phases has no other structure of this formula, so none was compared.", "Without spin–orbit coupling, the gap in r²SCAN+rVV10 of a halide of Tl or Pb is typically about 10% too narrow.", "With spin–orbit coupling a gap in r²SCAN+rVV10 is usually too narrow, so it needn't be nearer the real one than the gap without."], "structure": {"cell": {"a": 5.575, "b": 5.806, "c": 17.315}, "sites": [["Rb", "4i", 0, 0, 0.3638], ["Pb", "2a", 0, 0, 0], ["Br", "2d", 0.5, 0, 0.5], ["Br", "4i", 0, 0, 0.1719], ["Cl", "2b", 0, 0.5, 0.5]], "relaxed_in": "r²SCAN+rVV10", "before_relaxation": {"source": "a calculated one from the Alexandria database", "space_group": "Immm", "cell": {"a": 5.682, "b": 5.936, "c": 17.68}, "sites": [["Rb", "4i", 0, 0, 0.3615], ["Pb", "2a", 0, 0, 0], ["Br", "2d", 0.5, 0, 0.5], ["Br", "4i", 0, 0, 0.1705], ["Cl", "2b", 0, 0.5, 0.5]]}}, "values": {"formation_energy_eV_per_atom": -1.629, "energy_above_hull_meV_per_atom": 68, "cohesive_energy_eV_per_atom": 3.13, "band_gap_eV": 2.54, "gap_is_direct": true, "least_direct_gap_eV": 2.54, "density_g_per_cm3": 3.87, "volume_Å3_per_atom": 40.03, "magnetic_order": "none", "formation_energy_with_spin_orbit_eV_per_atom": -1.588, "band_gap_with_spin_orbit_eV": 1.72, "least_direct_gap_with_spin_orbit_eV": 1.72, "dimensions_of_bonding": 3, "is_polar": false, "nearest_neighbours_Å": {"Pb–Cl": 2.79, "Pb–Br": 2.9, "Rb–Br": 3.32}, "neighbours": {"Rb": "7 Br (1 at 3.32, 2 at 3.65 and 4 at 4.07 Å) and 2 Cl at 3.74 Å", "Pb": "2 Cl at 2.79 Å and 4 Br (2 at 2.90 and 2 at 2.98 Å) [PbCl₂Br₄ octahedron]", "Br1": "2 Pb at 2.90 Å (180° apart) and 4 Rb at 3.65 Å", "Br2": "1 Pb at 2.98 Å and 5 Rb (1 at 3.32 and 4 at 4.07 Å)", "Cl": "2 Pb at 2.79 Å (180° apart) and 4 Rb at 3.74 Å"}, "lowest_mixture_of_other_formulas": [{"formula": "Rb4PbBr6", "space_group": "R-3c", "share_of_atoms": 0.449, "formation_energy_eV_per_atom": -1.75, "structure_is_from": "the Materials Project"}, {"formula": "RbPb2Br5", "space_group": "I4/mcm", "share_of_atoms": 0.294, "formation_energy_eV_per_atom": -1.324, "structure_is_from": "the Materials Project"}, {"formula": "Rb3PbCl5", "space_group": "Pnma", "share_of_atoms": 0.257, "formation_energy_eV_per_atom": -2.031, "structure_is_from": "the Materials Project"}], "energy_above_that_mixture_meV_per_atom": 68}, "notes_on_the_results": {"notes": ["Through its 4 Br and 2 Cl, Pb shares corners with 4 Pb (Pb–Cl/Br–Pb 180°). That count leaves out Rb.", "No moments survive from a start with parallel spins.", "The band gap is direct, at the zone-boundary point k = (0.5, 0.5, 0). Here k is in the reciprocal axes of the conventional cell."], "on_the_method": {"known_error": "On compounds with a large volume per atom in our tests, it missed measured formation enthalpies by 0.06 eV per atom and volumes by 1.7% on average. Its competing phases and elements may have used any of our builds. Put on one zero, their energies agreed within 0.13 meV per atom in nine of ten, but about one magnetic run in fifty ended in another state."}}, "run_times": {"relaxation_and_ground_state": ["The learned potential PET-MAD, first guess at the structure, which DFT may not use (7 atoms): 12 s on 4 vCPUs (AMD EPYC).", "r²SCAN+rVV10 single point, 2 runs (7 atoms): 7 s (24 k-points) and 9 s (32 k-points, spin-polarised) on 4 vCPUs (Intel Xeon).", "r²SCAN+rVV10 relaxation (7 atoms, 32 k-points, 6 steps): 12 s on 4 vCPUs (Intel Xeon).", "r²SCAN+rVV10 relaxation (7 atoms, 147 k-points, 6 steps): 9 s on 16 vCPUs (Intel Xeon).", "r²SCAN+rVV10 single point with band energies, 2 runs (7 atoms, 32 k-points): 9 s (bands at 16 k-points) and 14 s (bands at 62 k-points) on 4 vCPUs (Intel Xeon).", "r²SCAN+rVV10+SOC single point with band energies, 2 runs (7 atoms, 24 k-points): 7 s (bands at 10 k-points) and 9 s (with a search for the band edges over many further k-points) on 16 vCPUs (Intel Xeon).", "Together these used 11 vCPU-minutes."]}}